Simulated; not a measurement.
{"formula": "Sr2PdAu4Ga3", "space_group": "P-4m2", "property": "orbital make-up of the electronic states", "method": {"name": "r²SCAN, with Löwdin's projections of the states", "program": "our DFT code", "known_error": "In our tests on 61 crystals, our DFT code and VASP agreed within 0.05 eV on a centre and 1 point on a share nine times in ten, but another choice of orbitals often changes a share by 10 to 60% of itself, and typically moves a centre by 0.1 eV, or by 0.3 for an early metal's d and 0.7 for a metal's p."}, "notes": ["Our DFT code projects the states on free atoms' orbitals, made orthogonal by Löwdin's method, and our own script averages over energy, so counts and shares are approximate.", "A shell's centre is the mean energy of the middle 80% of its filled states, over all its element's atoms, and its marks are the means around their 10% and 90% points. Its count includes its share of the bonds, so a formally empty shell has one too.", "Energies are from the Fermi level, and states are counted down to −12 eV, or −17 for Ga 4s and Ga 4p. A shell may have gaps between its marks, so its centre is a mean and needn't be a level. Weight in a distant band can pull a mark far out, and the centre too.", "Densities of states are of both spins, and are converged to about 5%, except beside narrow peaks and in dips. Those at the Fermi level are averaged over about 0.1 eV, so beside a steep edge they take in its tail.", "The rest of the states lies in shells that aren't named, such as most elements' outer s, or in no orbital, as between the atoms. Most metals' empty p shells aren't projected on, so their neighbours' counts and shares take in part of that weight.", "The empty d shell of Sr is projected on for the shares, and not for the counts.", "The d shell of Sr is wide enough to take in part of the neighbours' states, so its weight at the Fermi level can be too high.", "These states are calculated without spin–orbit coupling, which would split Au 5d."], "structure": {"cell": {"a": 4.453, "c": 10.782}, "sites": [["Sr", "2g", 0, 0.5, 0.2452], ["Pd", "1a", 0, 0, 0], ["Au", "1c", 0.5, 0.5, 0.5], ["Au", "1d", 0, 0, 0.5], ["Au", "2g", 0, 0.5, 0.8582], ["Ga", "1b", 0.5, 0.5, 0], ["Ga", "2g", 0, 0.5, 0.6239]], "relaxed_in": "r²SCAN", "starting_structure": "a calculated one from the Alexandria database"}, "values": {"filled_shells": {"Pd 4d": {"electrons_per_atom": 9.5, "centre_eV": -2.29, "lower_mark_eV": -4.8, "upper_mark_eV": -1.2}, "Au 5d": {"electrons_per_atom": 9.6, "centre_eV": -4.96, "lower_mark_eV": -6.0, "upper_mark_eV": -3.5}, "Ga 4s": {"electrons_per_atom": 1.5, "centre_eV": -6.35, "lower_mark_eV": -8.7, "upper_mark_eV": -1.3}, "Ga 4p": {"electrons_per_atom": 2.5, "centre_eV": -3.02, "lower_mark_eV": -6.0, "upper_mark_eV": -0.4}}, "states_at_the_fermi_level_per_eV_per_atom": 0.39, "mean_states_per_eV_per_atom_in_ranges_from_the_fermi_level": {"−1.5 to 0 eV": 0.46, "−0.3 to 0 eV": 0.41, "0 to 0.3 eV": 0.39, "0 to 1.5 eV": 0.4}, "shares_at_the_fermi_level_percent": {"Ga 4p": 44, "Sr 4d": 19, "Au 5d": 10, "Pd 4d": 7, "Ga 4s": 5, "the rest": 15}, "states_at_the_fermi_level_per_eV_per_atom_of_its_element": {"Sr 4d": 0.36, "Pd 4d": 0.26, "Au 5d": 0.097, "Ga 4s": 0.068, "Ga 4p": 0.57}}, "ground_state": {"method": "r²SCAN", "program": "our DFT code", "energy_above_hull_meV_per_atom": 82, "magnetic_order": "none"}, "notes_on_the_results": {"notes": ["Within 1.5 eV of the Fermi level the density of states, per eV and atom and averaged over about 0.1 eV, is highest (0.82) at the lower end of that range. Within 1.5 eV of the Fermi level it is lowest (0.36) at the upper end of that range."]}, "run_times": {"this_property": ["Our DFT code, r²SCAN single point with density of states, 2 runs (10 atoms, 256 k-points, 1,350-point k-mesh for the density of states): 67 to 92 s each on 16 vCPUs (Intel Xeon).", "Of these, the runs added for the analysis of the shells (methods run: r²SCAN) used 18 vCPU-minutes.", "Of these, the runs added for the analysis of the Fermi level (methods run: r²SCAN) used 25 vCPU-minutes.", "A calculation may also rest on runs that weren't added for it."]}}